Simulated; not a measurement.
{"formula": "Cs2Na12S7", "space_group": "P-3", "property": "band gap", "method": {"name": "HSE06, without phonons or spin–orbit coupling, but for the values that name the coupling", "program": "dft", "known_error": "In our tests on 150 semiconductors to which it gave 1 to 4 eV, HSE06 missed the measured gap by 0.3 eV on average, and was up to about 1 eV too narrow in ionic ones."}, "values": {"band_gap_eV": 2.84, "gap_type": "direct", "valence_top_at": "Γ", "conduction_bottom_at": "Γ", "least_direct_gap_eV": 2.84, "band_gap_with_spin_orbit_eV": 2.84}, "structure": {"cell": {"a": 11.352, "c": 4.501}, "sites": [["Cs", "2d", "1/3", "2/3", 0.2468], ["Na", "6g", 0.0592, 0.4348, 0.7511], ["Na", "6g", 0.1159, 0.2499, 0.245], ["S", "1a", 0, 0, 0], ["S", "6g", 0.1041, 0.7031, 0.7435]], "relaxed_in": "r²SCAN", "starting_structure": "a calculated one from the Alexandria database"}, "ground_state": {"method": "r²SCAN", "program": "dft", "energy_above_hull_meV_per_atom": 27, "band_gap_eV": 2.49, "magnetic_order": "none"}, "notes_on_the_results": {"notes": ["The valence bands are as high at M, to within 0.01 eV.", "Spin–orbit coupling doesn't change the gap in r²SCAN on this structure, and so is taken not to change HSE06's."]}, "run_times": {"this_property": ["HSE06 single point with band energies (21 atoms, 20 k-points, bands at 2 k-points): 20 s on 16 vCPUs (AMD EPYC).", "r²SCAN+SOC single point with band energies (21 atoms, 20 k-points, with a search for the band edges over many further k-points): 12 s on 16 vCPUs (AMD EPYC).", "Together these used 8.5 vCPU-minutes.", "Of these, the runs added for a study of the band edges with spin–orbit coupling (methods run: r²SCAN+SOC) used 3.2 vCPU-minutes.", "A calculation may also rest on runs that weren't added for it."]}}